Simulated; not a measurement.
{"title": "Electromigration: the electrons' wind on Ru as it jumps into a vacancy of Ru2Si", "method": "Plane-wave PAW DFT, at 570 eV with a Fermi–Dirac smearing of 0.1 eV and no spin–orbit coupling, in a cell of 96 sites at the cold lattice. r²SCAN relaxed this named jump's ends, from shaken starts, and its path, by a nudged elastic band of five images that also tried three routes to the side, and searched its start and top for lower electronic states. Other routes through the crystal weren't searched here. On a spline through that band, and with no further relaxation, 11 images gave self-consistent Hamiltonians on 5×5×5 k-points, which the program projected on s, p and d orbitals on 2×2×2. The highest energy is that of a parabola through the top three. The wind is from our own script, and not from that program. It sets each Hamiltonian into the infinite crystal, solves for the scattered waves at the Fermi level (broadened by 0.06 eV) to all orders, fills them as a current would with one relaxation time for all, and sums their work on the atom and its yielding neighbours. Between images it interpolates the Hamiltonians by a cubic, and takes more points of that wherever the force peaks. PBEsol, RPBE and LAK take the same path, scaled to each one's own volume of the crystal, and start from the same spin state. This is a jump in the bulk, whereas atoms in a thin line mostly move along its boundaries and faces. LAK's energies aren't given.", "our tests": "From cells of 64 sites to ones of 108 or 125, r²SCAN's K changed by 1 to 11% for the own atoms of Al, Cu and Mo, by 9 µΩ·cm (over half of a value near zero) for Rh's, and by 40% for Ni in NiAl. From about 100 sites to twice as many, it changed by 7% for that jump and by 4% for one of Al in CuAl2. Twice as many images changed it by 2% or less for Mn in Cu and Nb in Al3Nb, by 3 and 12 µΩ·cm (17% and nearly all, of values near zero) for Ir in IrAl and Rh in RhSi, and by 6 to 48% for Co in Cu, Rh, Ir, W and Co2Si, whose electronic state seems to switch on the way. A band of 11 images changed it by at most 5% in five crooked jumps, and twice the broadening raised Mo's by 11%. On unrelaxed jumps in PBEsol, a rough second route through the program's own linear response gave the force at the top within about 15% in Cu and Al and 35% in Mo. The single relaxation time is untested, and matters most where electrons and holes nearly cancel.", "lab check": "This method missed its lab check. Against 14 firmly measured effective charges times resistivities, nearly all in noble or simple metals, the main method had the wrong sign in 1 (sodium, whose cold cell distorted), and erred by a factor of 1.7 on average, with a wrong sign counted as tenfold. Against 14 less certain ones it had the wrong sign in 4, and the factor was 3.3. In transition metals its sign was wrong in 3 of 4. Most measurements include the direct force, and laboratories differ severalfold. We found none for Ru, Mo, Rh, Ir, W or a compound.", "host": {"formula": "Ru2Si", "structure": "space group Pnma", "space group": "Pnma (62)", "a, b and c in r²SCAN, Å": [5.267, 4.006, 7.392]}, "jump": {"sites": "from the Ru site 4c (number 1) to the Ru site 4c (number 2)", "length, Å": 2.76, "in units of a, b and c": [-0.18, -0.5, -0.22], "its path, in r²SCAN": "With its copies this jump leads only along chains. By itself it then carries matter only that way, so K along the jump needn't be that of the drift."}, "result": {"about": "K is the current's work over the whole jump, divided by the jump's length, the charge e and the current density. It's negative where the atom is pushed along the electrons' flow, towards the anode, and K over the metal's resistivity is the wind's part of this jump's effective charge Z*. The field's direct force isn't in it. An element's measured Z* combines all the jumps that carry it through the crystal, and a solute's also has the flow of vacancies around it.", "the wind's coefficient K, in µΩ·cm, for a current along the jump": {"r²SCAN": 37, "PBEsol": 40, "RPBE": 41, "LAK": 34}, "K with the Fermi level 0.05 eV lower and higher, in r²SCAN": [35, 46], "direction": "As calculated, with the current along the jump, the wind pushes it against the electrons' flow in each method, and their range is 18% of their mean. K's real sign may be the opposite, since this method often had the wrong sign against the few, uncertain measurements in transition metals.", "K for other currents, over the jump's length in their direction, in r²SCAN": {"along b": -73, "along c": 155}, "the size of its mean force at 10 MA/cm², in r²SCAN, eV/µm": 0.037, "the highest energy over the start, with no current, eV": {"r²SCAN": 1.74, "PBEsol": 1.95, "RPBE": 1.64}, "rates": {"about": "The common logarithm of (kT/h) exp(−E/kT), per second, for this jump once the vacancy is there, with the highest energy as E. The prefactor is assumed, so it may be a power of ten or two off. In our tests, larger cells changed such barriers by up to 7%, or by up to about 2.5 powers of ten at 105 °C.", "105 °C": {"r²SCAN": -10.3, "PBEsol": -13.1, "RPBE": -9.0}, "400 °C": {"r²SCAN": 0.1, "PBEsol": -1.5, "RPBE": 0.9}}, "the highest energy over the end, for the jump back, eV": {"r²SCAN": 1.55, "PBEsol": 1.74, "RPBE": 1.46}}, "along the path, in r²SCAN": {"the atom's progress along the jump at each image, Å": [0.09, 0.27, 0.51, 0.81, 1.14, 1.48, 1.83, 2.16, 2.45, 2.63, 2.75], "energy at each image, eV": [0.0, 0.13, 0.44, 0.92, 1.46, 1.74, 1.45, 0.94, 0.53, 0.29, 0.19], "K in each stretch between images, µΩ·cm": [284, 231, 182, 137, -134, -258, -122, 47, 134, 268], "its nearest atoms in r²SCAN, Å": {"at the start": ["1 Si at 2.41", "2 Si at 2.52", "1 Si at 2.67", "1 Ru at 2.69", "1 Ru at 2.70", "1 Ru at 2.72", "1 Ru at 2.75", "1 Ru at 2.77", "1 Ru at 2.82", "1 Ru at 2.85"], "at the top": ["1 Si at 2.33", "1 Si at 2.35", "1 Si at 2.53", "1 Ru at 2.63", "1 Ru at 2.65"]}, "the whole defect's resistivity, µΩ·cm per at.%": {"by our script, with Ziman's formula, along the jump": {"at the start": 39.0, "at the middle image": 80.5}, "at the start, as a mean over directions": {"by that formula": 46.1, "by the program's own solver, in r²SCAN": 47.3}}}, "series": ["The electrons' wind on the host atoms in conductors for wiring"], "structures, in r²SCAN": {"crystal": {"primitive vectors, Å": [[0.0, -4.0064, 0.0], [-5.2671, 0.0, 0.0], [0.0, 0.0, -7.3918]], "atoms, Å": ["Si -1.0578 -3.0048 -4.4179", "Si -4.2093 -1.0016 -2.9739", "Si -3.6914 -3.0048 -6.6698", "Si -1.5757 -1.0016 -0.722", "Ru -5.1935 -1.0016 -5.2637", "Ru -0.0736 -3.0048 -2.128", "Ru -2.56 -1.0016 -5.8239", "Ru -2.7072 -3.0048 -1.5679", "Ru -3.512 -3.0048 -4.1815", "Ru -1.7552 -1.0016 -3.2103", "Ru -0.8784 -3.0048 -6.9062", "Ru -4.3887 -1.0016 -0.4856"], "supercell, in primitive vectors": [[-2, 0, -1], [2, 0, -1], [0, -2, 1]]}, "the jump's two sites, Å": [[-5.1935, -1.0016, -5.2637], [-6.1455, -3.0048, -6.9062]], "the atom and its nearest at the start, from its first site": ["Ru 0.003 -0.067 -0.063", "Si -1.164 -2.005 0.754", "Si -1.114 1.999 0.837", "Si 0.967 -0.022 2.269", "Si 1.302 -2.005 -1.365", "Ru 2.643 -0.029 -0.574", "Ru -2.631 -0.086 -0.634", "Ru 0.869 0.019 -2.644", "Ru -0.945 1.979 -1.645", "Ru -1.821 -0.002 2.022", "Ru 1.703 -2.006 1.076", "Ru 1.665 1.965 1.059", "Si 1.523 2.015 -1.411", "Si -1.519 -0.068 -2.841", "Ru -0.164 -2.005 3.11", "Ru -0.139 1.987 3.128", "Ru 0.003 -3.944 -0.063", "Ru 3.44 0.001 2.056", "Ru 0 4.009 -0.014", "Ru -3.584 -2.006 1.092", "Ru -3.564 1.951 1.026"], "the atom and its nearest at the top, from its first site": ["Ru -0.31 -1.153 -0.917", "Si -1.203 -2.147 0.995", "Si 1.787 -2.06 -1.466", "Si -1.417 -0.029 -2.898", "Ru 1.074 0.036 -2.813", "Ru -2.7 -0.043 -0.683", "Ru 1.66 -1.991 1.055", "Ru 0.01 -3.957 -0.022", "Ru -0.824 1.893 -1.545", "Ru 2.603 0.011 -0.551", "Ru -1.7 -0.006 1.891", "Ru -0.147 -1.992 -4.176", "Ru 0.796 -3.98 -2.594", "Ru -2.61 -3.936 -0.587", "Ru -2.737 -1.97 -3.501", "Si 0.981 -0.022 2.31", "Si -1.606 -3.984 -2.835", "Si 1.584 2.027 -1.438", "Si -3.939 -2.025 -1.346", "Si -1.144 2.057 0.849", "Ru -3.596 -1.992 1.087"]}, "run_times": ["r²SCAN relaxation of the perfect crystal (12 atoms): 53 s on 8 vCPUs (AMD EPYC).", "r²SCAN relaxations and nudged elastic band in the DFT code, in which at least one calculation stopped for want of memory (95 atoms): 4,326 s on 16 vCPUs (Intel Xeon 6975P-C).", "r²SCAN relaxations and nudged elastic band in the DFT code (95 atoms): 186 s on one H100.", "r²SCAN single points along a jump, with their models in local orbitals, in the DFT code (95 atoms): 2,727 s on 32 vCPUs (AMD EPYC).", "PBEsol stresses of the perfect crystal, for its volume, in the DFT code (12 atoms): 91 s on 8 vCPUs (AMD EPYC).", "PBEsol single points along a jump, with their models in local orbitals, in the DFT code (95 atoms): 2,214 s on 32 vCPUs (AMD EPYC).", "RPBE stresses of the perfect crystal, for its volume, in the DFT code (12 atoms): 91 s on 8 vCPUs (AMD EPYC).", "RPBE single points along a jump, with their models in local orbitals, in the DFT code (95 atoms): 2,395 s on 32 vCPUs (AMD EPYC).", "LAK stresses of the perfect crystal, for its volume, in the DFT code (12 atoms): 105 s on 8 vCPUs (AMD EPYC).", "LAK single points along a jump, with their models in local orbitals, in the DFT code (95 atoms): 6,829 s on 32 vCPUs (AMD EPYC 9755).", "r²SCAN residual resistivity in the DFT code (95 atoms): 1,675 s on 16 vCPUs (Intel Xeon Platinum 8259CL)."]}